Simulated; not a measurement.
{"formula": "MgO", "space_group": "Fm-3m", "property": "a first look at the mean thermal expansion and, from orthorhombic up, each axis's", "method": {"name": "quasi-harmonic phonons in a learned potential, starting from the crystal as relaxed in r²SCAN", "program": "the learned potential PET-OMAD", "settings": {"potential": "PET-OMAD"}, "run_in": "PET-OMAD", "by_quantity": ["bulk modulus: PET-OMAD, Reuss's bound at 300 K, on a structure that the potential relaxed and DFT didn't", "Grüneisen parameter, linear thermal expansion: PET-OMAD, quasi-harmonic to first order, on a structure that the potential relaxed and DFT didn't, at 300 K", "heat capacity: PET-OMAD, quasi-harmonic to first order, at constant pressure, on a structure that the potential relaxed and DFT didn't, at 300 K", "mean linear thermal expansion: PET-OMAD, quasi-harmonic to first order, on a structure that the potential relaxed and DFT didn't"], "in_general": "The potential, not DFT, relaxes the crystal, whose phonons are calculated with it pulled and pushed. Grüneisen's relation gives the expansion, at the volume of 0 K. A potential's phonons can change erratically with strain. Which axis expands most is often wrong. The potential gives the forces and stresses. Our own scripts relax the crystal and take its compliance and force constants by finite differences, phonopy interpolates those, and the scripts sum over the modes.", "caveats": ["This first-order formula was chosen here over the full quasi-harmonic one because it matched measured expansions better, and this crystal may have been among those compared."]}, "values": {"mean_linear_thermal_expansion_at_300_K_by_a_learned_potential_in_10⁻⁶/K": 11.5, "mean_linear_thermal_expansion_from_300_to_1000_K_by_a_learned_potential_in_10⁻⁶/K": 13.9, "mean_Grüneisen_parameter_at_300_K_by_a_learned_potential": 1.57, "thermal_pressure_coefficient_at_300_K_by_a_learned_potential_in_MPa/K": 5.19, "Reuss_bulk_modulus_at_300_K_by_a_learned_potential_in_GPa": "146.9 (and 157.8 at 0 K without vibrations)", "heat_capacity_at_constant_pressure_at_300_K_by_a_learned_potential_in_J/(K·mol_of_atoms)": 19.2, "thermal_expansion_along_a_at_300_K_by_a_learned_potential_in_10⁻⁶/K": 11.5, "thermal_expansion_along_b_at_300_K_by_a_learned_potential_in_10⁻⁶/K": 11.5, "thermal_expansion_along_c_at_300_K_by_a_learned_potential_in_10⁻⁶/K": 11.5}, "structure": {"cell": {"a": 4.204}, "sites": [["Mg", "4a", 0, 0, 0], ["O", "4b", 0.5, 0.5, 0.5]], "relaxed_in": "r²SCAN", "starting_structure": "a measured one from the Crystallography Open Database"}, "notes_on_the_results": {"notes": ["Thermal expansion, quasi-harmonic to first order, in the learned potential PET-OMAD, which learned PBEsol. The potential itself relaxed the crystal, to 9.38 Å³ per atom, and every value here is for that structure, which DFT didn't relax. The phonons are on a dense mesh, with the crystal pulled and pushed a little. It leaves out electrons, spins, defects, melting and other changes of phase, and any anharmonicity beyond the modes' shift with strain.", "At 300 K the mean linear coefficient is 11.5 × 10⁻⁶/K. The mean coefficient is 2.7 at 100 K, 8.6 at 200 K, 12.9 at 400 K, 13.6 at 500 K, 14.3 at 700 K, 14.7 at 1000 K and 14.8 at 1300 K, and averages 13.9 from 300 to 1000 K. The modes and the stiffness are kept as at 0 K, so a real crystal's coefficient usually rises further when hot.", "At 300 K the coefficient is the mean Grüneisen parameter, 1.57, times the heat capacity, 3.30 J/(K cm³), over three times the bulk modulus, 150.1 GPa by Reuss's bound, all at the volume that zero-point motion gives at 0 K. The first two multiply to the thermal pressure coefficient, by which the pressure rises at fixed volume: 5.19 MPa/K.", "The lowest third of the modes, at 261 cm⁻¹ on average and with 83% of their kinetic energy on Mg, have a Grüneisen parameter of 1.49, and add 4.2 × 10⁻⁶/K to the mean coefficient. For the middle third (383 cm⁻¹, 57% on O) those are 1.84 and 4.5, and for the highest (498 cm⁻¹, 77% on O) 1.36 and 2.8.", "Zero-point motion changes the static crystal's volume by +1.19%, and warming to 300 K by a further +0.51%. That takes the bulk modulus from the static crystal's 157.8 GPa to 146.9. The heat capacity at 300 K is 18.9 J/(K·mol of atoms) at constant volume, and 19.2 at constant pressure."]}, "run_times": {"this_calculation": ["The learned potential PET-OMAD, relaxation (2 atoms): 11 s on 4 vCPUs (AMD EPYC).", "The learned potential PET-OMAD, relaxation, and quasi-harmonic phonons in supercells (2-atom unit cell): 30 s on 4 vCPUs (AMD EPYC).", "Together these used 2.7 vCPU-minutes."]}}